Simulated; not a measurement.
{"formula": "Na3Cr3SiS8", "space_group": "R-3m", "property": "magnetic ordering temperature, exchange couplings and magnons", "method": {"name": "r²SCAN fit to collinear orders' energies, with a classical Monte Carlo", "program": "The DFT code and UppASD 6.0.2", "known_error": "On insulators in our tests, it came within a quarter of the measured ordering temperature for 8 of 17, and was mostly too high."}, "notes": ["These values belong to the calculated collinear order, which may well not be the real one, and another order would have others.", "The couplings are from the energies of collinear orders, with the relaxed crystal held. 11 runs were made, in cells of up to 30 atoms. The k-meshes have 18 to 50 points. The order's distortion, which is averaged out of the structure, is left out of these runs too. It lowers the calculated order, so the model can understate that order's stability and its ordering temperature.", "The model leaves out anisotropy, which can hold a collinear order against a small gain.", "The Curie–Weiss temperature is much rougher than an ordering temperature, and can have the wrong sign where couplings compete.", "A coupling's neighbours are the number of such pairs that an atom of its first site has, on average.", "With the same couplings, quantum spins S would have mean-field and Curie–Weiss temperatures (S + 1)/S times as large as these classical ones.", "For Cr, Mn, Fe and Ni, r²SCAN's couplings are about 1.2 to 2.2 times too strong (judging by Alaei et al., arXiv:2504.15764). Classical spins order too low, which partly hides that in the temperature.", "The remaining notes are on the crystal's structure and ground state.", "r²SCAN can choose the wrong magnetic order, or give one to a crystal that really has none."], "caution": "Some of these results are doubtful; see the notes after them.", "structure": {"cell": {"a": 6.984, "c": 19.878}, "sites": [["Na", "9d", 0.5, 0, 0.5], ["Cr", "9e", 0.5, 0, 0], ["Si", "3a", 0, 0, 0], ["S", "6c", 0, 0, 0.2666], ["S", "18h", 0.1609, 0.8391, 0.0646]], "relaxed_in": "r²SCAN", "starting_structure": "a calculated one from the Alexandria database"}, "values": {"neel_temperature_K": null, "mean_field_temperature_K": null, "curie_weiss_temperature_K": -11, "model_keeps_the_order": false, "magnon_bandwidth_meV": null, "mean_spins_with_what_they_induce_μB": {"Cr": 3.0}, "chief_couplings": [{"pair": "Cr–Cr", "distance_Å": 3.49, "neighbours": 4, "spins": "33% opposed", "J_meV": 4.42}, {"pair": "Cr–Cr", "distance_Å": 6.05, "neighbours": 4, "spins": "67% opposed", "J_meV": -2.42}, {"pair": "Cr–Cr", "distance_Å": 6.98, "neighbours": 4, "spins": "67% opposed", "J_meV": -1.86}, {"pair": "Cr–Cr", "distance_Å": 6.98, "neighbours": 2, "spins": "67% opposed", "J_meV": -1.7}]}, "ground_state": {"method": "r²SCAN", "program": "dft", "energy_above_hull_meV_per_atom": 13, "magnetic_order": "antiferromagnetic"}, "notes_on_the_results": {"notes": ["They are fitted to E = −Σ J e·e over pairs of unit vectors, so a positive J favours parallel spins. There are 5 couplings, out to 7.0 Å, which take in those of longer bonds. Of the couplings, 1 is too small to tell from none, and taken as none. The fit misses the energies by 0.13 meV per spin, where those energies span 13 meV per spin.", "All of one atom's couplings add up to: Cr +12.7 meV. In such a sum each counts as positive where it favours this order. In the model, parallel spins lie 7.8 meV per spin above this order, with the structure held.", "Cooled in UppASD, the model ends in a spiral or canted state, 2.0 meV per spin below this order. That gain is 23.6% of the cooled state's energy. In that state the Cr–Cr pairs at 3.49 Å that are opposed in this order have a mean cosine of +0.44, and the Cr–Cr pairs at 3.49 Å that are parallel in this order have a mean cosine of +0.50.", "In a classical Monte Carlo (UppASD) the cooled state orders at 16 K, against 66 K in mean field. Since that state isn't the collinear order that was calculated, neither of its temperatures is given as a value. In one direction its order has next to no stiffness, since its layers or chains are hardly coupled or since couplings cancel, and a lone layer or chain of such spins never quite orders. So the Monte Carlo's figure is only an estimate: the temperature at which the order spreads across the finite sample that was simulated, or across one of its layers. Whether and where the real crystal orders would depend on its anisotropy and on quantum fluctuations, which are left out.", "The remaining notes are on the crystal's structure and ground state.", "In its magnetic order, a distortion strains the crystal by up to 0.3% and shifts atoms by up to 0.03 Å, which is averaged out in the structure that is given.", "Without a U, the gap in r²SCAN of a compound with moments on an open d shell can be several times too narrow."]}, "run_times": {"this_property": ["r²SCAN single point, 7 runs (30 atoms, spin-polarised): from 8 s (25 k-points) to 24 s (18 k-points) on 16 vCPUs (Intel Xeon), summing to 1.7 min.", "r²SCAN single point, 4 runs (spin-polarised): from 11 s (15 atoms, 50 k-points) to 18 s (30 atoms, 25 k-points) on 4 vCPUs (Intel Xeon), summing to 60 s.", "UppASD, classical Heisenberg Monte Carlo temperature scan with the model's ground state (6 spins and 42 couplings per cell, supercells of some thousands of spins): 80 s on 16 vCPUs (AMD EPYC).", "Together these used 53 vCPU-minutes."]}}